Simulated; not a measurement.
{"formula": "BaZrO3", "space_group": "Pm-3m", "property": "the optical frequencies, with the atoms that move in each", "method": {"name": "lattice dynamics at Γ, starting from the crystal as relaxed in LDA", "program": "our DFT code", "run_in": "LDA", "as_run": ["Our DFT code calculated the vibrations at Γ by perturbation theory in LDA, for the relaxed crystal."], "in_general": "The harmonic frequencies at the zone centre of the primitive cell are calculated in the ground state's own method and magnetic order, for a metal or an insulator. They leave out the longitudinal shift, anharmonicity and the rest of the zone, so they can't show that a crystal is stable. Against 15 or more crystals' measurements, r²SCAN's and HSE06's highest frequency was typically 2 or 3% off, more if soft. Our DFT code gives the force constants, or VASP the forces on displaced atoms, from which our own scripts take them. The scripts impose the crystal's symmetry and the acoustic sum rule, and find the modes."}, "notes": ["Our DFT code calculated the vibrations at Γ by perturbation theory in LDA, for the relaxed crystal."], "values": {"lowest_optical_vibration_at_Γ_in_cm⁻¹": 91, "highest_vibration_at_Γ_without_the_longitudinal_shift_in_cm⁻¹": 526}, "structure": {"cell": {"a": 4.147}, "sites": [["Ba", "1a", 0, 0, 0], ["Zr", "1b", 0.5, 0.5, 0.5], ["O", "3c", 0, 0.5, 0.5]], "relaxed_in": "LDA", "starting_structure": "a measured one from the Crystallography Open Database"}, "notes_on_the_results": {"notes": ["Optical vibrations at Γ in cm⁻¹, each with the element that has the largest share of its kinetic energy: 91 (×3, 51% O), 168 (×3, 100% O), 193 (×3, 56% Zr), 526 (×3, 97% O). In a polar crystal these are the transverse frequencies.", "Each element's frequency in cm⁻¹, if one of its atoms moved in every primitive cell, all in step, with the other atoms held, as a root mean square over sites and directions: Ba 84, Zr 170 and O 324. The root mean square of all the frequencies at Γ, with the three acoustic ones as zero, is 265 cm⁻¹."]}, "run_times": {"this_calculation": ["Our DFT code, LDA DFPT Γ-point phonons with their ground state (5 atoms, 128 k-points): 40 s on 4 vCPUs (Intel Xeon)."]}}